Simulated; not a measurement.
{"formula": "ZnO", "space_group": "P6_3mc", "property": "point defect", "of": {"defect": "Cl on O's site"}, "method": {"name": "HSE06 supercell at one k-point, with the atoms relaxed from where r²SCAN left them after a search in PBEsol, and corrected for its size, with r²SCAN's changes of energy in a larger supercell of 140 atoms", "program": "VASP 6.6.1, with our DFT code for the band gap and the permittivities, and pydefect 0.10.1 for the correction", "known_error": "Twenty donors' levels were 0.13 eV from measured ones on average, but the eight deeper than 0.1 eV were 0.3 off and the worst 1.2; those tests had no larger supercell and no relaxation in the hybrid."}, "notes": ["Charges from +1 to −1 were calculated, in a supercell of 72 atoms whose images lie 9.7 Å apart. There, at one mean-value k-point, away from Γ, VASP relaxed nine defect structures with PBEsol, and then, with r²SCAN, the best at each charge that the defect held. A relaxation stops, often at its first step in the second functional, once it is predicted to gain under 4 meV more in the first or 8 meV in the second, and that gain is counted. One that runs out of steps may have up to 50 meV left. The size correction (after Kumagai and Oba) uses a static permittivity of 8.8 to 9.7 by axis.", "A DX centre isn't ruled out, since the search has missed that deep state of charge −1 in other such donors. Only the nearest neighbours are listed, so longer bonds may be left out.", "The remaining notes are on the crystal's structure and ground state.", "The gap of an oxide of Zn, Cd, In or tetravalent Sn in r²SCAN is often half the real one."], "caution": "Some of these results are doubtful; see the notes after them.", "structure": {"cell": {"a": 3.235, "c": 5.212}, "sites": [["Zn", "2b", "1/3", "2/3", 0], ["O", "2b", "1/3", "2/3", 0.3795]], "relaxed_in": "r²SCAN", "starting_structure": "a measured one from the Crystallography Open Database"}, "values": {"host_band_gap_eV": 2.53, "stable_charges": [1, 0], "further_charges_may_be_stable": true, "transition_levels": [{"charges": "+1/0", "above_valence_band_eV": 2.49, "below_conduction_band_eV": 0.03, "kind": "shallow donor"}]}, "ground_state": {"method": "r²SCAN", "program": "our DFT code", "energy_above_hull_meV_per_atom": 0, "magnetic_order": "none"}, "notes_on_the_results": {"notes": ["VASP then relaxed the perfect cell and two of the defect's structures in HSE06, on the same lattice. The perfect cell's atoms hardly moved. The valence-band top is the perfect cell's highest level, moved by r²SCAN's step from its k-point to the true top, and the gap of 2.5 eV is HSE06's by our DFT code.", "With r²SCAN, VASP also relaxed the states that are stable or nearly so in a larger supercell, of 140 atoms whose images lie 12.4 Å apart, and corrected them likewise. That changed their energies by −0.11 eV at +1. HSE06 wasn't run in that cell, and its energies at those charges are given the same changes.", "As the Fermi level rises through the gap, the defect's charge goes from +1 to 0. (+1/0) is shallow: no deeper state of its electron was found, and a hydrogen-like model with a calculated band mass of 0.2 free-electron masses binds it by roughly 0.034 eV. No negative state was found to be stable in the gap.", "Counting from the valence-band top, the study from r²SCAN's energies, in the same gap, has (+1/0) shallow, about 0.034 eV from the conduction-band bottom by a hydrogen-like model.", "At a charge of +1, it has 4 Zn at 2.34 to 2.39 Å, where O had 4 Zn at 1.97 Å.", "In HSE06 some of the charge is in a band at a charge of 0, so that state is left out.", "The defect's own relaxation in HSE06 gained 0.01 eV at +1.", "These further numbers aren't settled. A state at a charge of 0 isn't counted, since some of the charge is in a band. If it is counted, then by HSE06's own states, at +1 and 0, (+1/0) lies 0.64 eV inside the conduction band. The energy of so spread an electron depends on the cell. At its one k-point, the perfect crystal's lowest empty level lies 0.88 eV above the conduction-band bottom, and the electron gains up to 0.15 eV by exchange with itself.", "A shallow level's depth isn't the hybrid's own, since the model takes its mass and permittivity from the study in r²SCAN. HSE06 often makes so wide a gap too narrow, by a few tenths of an eV or, in the widest, by over 2 eV, so levels may lie further from one edge or both than is given, and one just inside the true gap may be missed."]}, "run_times": {"this_property": ["Our DFT code, r²SCAN single point (4 atoms, 245 k-points): 4 s on 4 vCPUs (Intel Xeon Platinum 8488C).", "Our DFT code, HSE06 single point with band energies (4 atoms, 405 k-points, bands at 1 k-point): 16 s on 16 vCPUs (AMD EPYC).", "Our DFT code, r²SCAN single point with band energies (4 atoms, 486 k-points, bands at 4 k-points): 6 s on 4 vCPUs (Intel Xeon Platinum 8488C).", "Our DFT code, r²SCAN DFPT Γ-point phonons, permittivity and Born charges with their ground state (4 atoms, 600 k-points, 600-point k-mesh for the density and further k-points of its own for the field's response): 44 s on 4 vCPUs (Intel Xeon).", "pydefect, finite-size charge corrections, 10 runs: 2 to 4 s each on 4 vCPUs, summing to 25 s.", "Its runs, timed or not, include those on the perfect crystal, and the semilocal search for the defect's structures."]}}